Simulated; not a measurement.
{"formula": "RuSe2", "space_group": "Pa-3", "property": "an insulator's band gap by Slater's half-occupation idea, a semilocal stand-in for GW", "method": {"name": "the DFT-1/2 method, starting from the crystal as relaxed in r²SCAN", "program": "VASP 6.6.1; Quantum ESPRESSO 7.5 for the free atoms' tabulated potentials", "run_in": "PBEsol-1/2", "in_general": "Ferreira, Marques and Teles's method (2008) adds to PBEsol the change in an atom's potential on losing half an electron, cut off to give the widest gap. It is self-consistent, without spin–orbit coupling. Against Tran and Blaha's measured gaps (2017), ours average 0.3 eV too wide for 32 semiconductors (at worst 1.0), and too narrow for five wide-gap oxides (0.5), seven wide-gap halides (1.0), and copper(I) oxide and halides (0.9). Quantum ESPRESSO's atomic code gives that change in the potential, and VASP the levels. Our own scripts trim the change, add it to the PAW data, choose the shells and radii, and find the band edges.", "caveats": ["Its base functional and its rule for d shells were kept here partly because the alternatives overshot measured gaps further, and this crystal may have been among those compared."]}, "structure": {"cell": {"a": 5.971}, "sites": [["Ru", "4a", 0, 0, 0], ["Se", "8c", 0.3803, 0.3803, 0.3803]], "relaxed_in": "r²SCAN", "starting_structure": "a measured one from the Crystallography Open Database"}, "values": {"band_gap_in_PBEsol-1/2_in_eV": 1.26, "excess_of_the_least_direct_gap_over_the_band_gap_in_PBEsol-1/2_in_eV": 0.42}, "notes_on_the_results": {"notes": ["Band gap in PBEsol-1/2, by VASP, on the structure that r²SCAN gave: 1.26 eV, indirect, from a point near k = (0.4, 0, 0) to Γ. The least direct gap is 1.68 eV, at a point near k = (0.2, 0.12, 0). Here k is in the reciprocal axes of the conventional cell.", "In plain PBEsol, the valence top's projection on the atoms' orbitals is 84% Ru d and 12% Se p. Half an electron was taken from Ru 4d.", "The radii were scanned on a coarser k-mesh, where plain PBEsol gives a gap of 0.32 eV. With Ru 4d's potential cut off at 1.85, 2.17 and 2.54 Å, the gap is 1.16, 1.26 and 1.12 eV, against 0.32 without it, so 2.14 Å was taken, at the peak of a curve through those. With Se 4p's potential cut off at 2.27, 2.66 and 3.11 Å, the gap is 1.06, 1.20 and 1.20 eV, against 1.26 without it, so it was left out.", "With the correction, the projection is 75% Ru d and 19% Se p at the valence top, and 91% Se p at the conduction bottom.", "Band gap in r²SCAN itself, by our DFT code in the ground state: 0.50 eV, indirect, from a point near k = (0.41, 0, 0) to Γ."]}, "run_times": {"this_calculation": ["VASP, PBEsol-1/2 ground state and band-edge search, with the coarser runs that choose the correction (12 atoms, 5×5×5 k-mesh): 9.7 min on 16 vCPUs (AMD EPYC)."]}}